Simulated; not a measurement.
{"formula": "SrAg2SiS4", "space_group": "I222", "property": "dielectric response", "method": {"name": "r²SCAN perturbation theory, at 0 K", "program": "dft", "known_error": "In our tests against measurements, in r²SCAN, electronic permittivities over 5, in transition metals' compounds, were typically 16% too high (12 crystals), and static ones under 20 in those compounds were 13% off (10, mostly measured at room temperature)."}, "notes": ["In our tests on crystals that have gaps under 1.5 eV and no Pb or Bi, the electronic permittivity was up to 40% off.", "The indices and the reflectance, at normal incidence, hold well below the gap and above the vibrations, and the polarisability is by Clausius and Mossotti's relation. A single permittivity is a mean over directions, and the single index and the reflectance follow from the mean electronic permittivity. The principal indices are listed lowest first, and the birefringence is their spread.", "Tensors have x along a and y in the plane of a and b, and a Born tensor is that of the atom at its site's listed position, with a row for each direction of the field.", "The listed frequencies are harmonic, at Γ and transverse, with each degenerate set given once. Stability away from Γ wasn't calculated.", "The static permittivity is for a cell that keeps its shape, so it leaves out any part from a piezoelectric strain.", "The remaining notes are on the crystal's structure and ground state.", "r²SCAN puts Cu's and Ag's filled d levels too high, so such a compound's gap is typically 0.6 to 1.1 eV too narrow, and can close."], "caution": "Some of these results are doubtful; see the notes after them.", "structure": {"cell": {"a": 6.747, "b": 6.841, "c": 7.626}, "sites": [["Ag", "4i", 0, 0, 0.2966], ["Sr", "2b", 0.5, 0, 0], ["Si", "2d", 0, 0.5, 0], ["S", "8k", 0.1827, 0.3164, 0.8422]], "relaxed_in": "r²SCAN", "starting_structure": "a calculated one, made by putting other elements into a structure from the Materials Project or the Crystallography Open Database and relaxing it with the learned potential PET-OMat"}, "values": {"static_permittivity": 12.3, "electronic_permittivity": 5.74, "ionic_permittivity": 6.58, "refractive_index": 2.4, "principal_refractive_indices": [2.272, 2.423, 2.485], "birefringence": 0.212, "reflectance_below_the_gap": 0.169, "electronic_polarisability_Å3_per_formula_unit": 25.7, "static_permittivity_tensor": [[11.9, 0, 0], [0, 14.7, 0], [0, 0, 10.4]], "electronic_permittivity_tensor": [[6.17, 0, 0], [0, 5.87, 0], [0, 0, 5.16]], "born_charges_e": [{"site": "Ag", "mean": 1.06, "tensor": [[1.27, -0.08, 0], [-0.2, 1.27, 0], [0, 0, 0.63]]}, {"site": "Sr", "mean": 2.69, "tensor": [[2.39, 0, 0], [0, 2.73, 0], [0, 0, 2.96]]}, {"site": "Si", "mean": 2.87, "tensor": [[2.99, 0, 0], [0, 2.56, 0], [0, 0, 3.05]]}, {"site": "S", "mean": -1.92, "tensor": [[-1.98, 0.59, 0.23], [0.41, -1.96, -0.38], [0.13, -0.4, -1.82]]}], "infrared_active_frequencies_cm-1": [55, 57, 60, 70, 91, 104, 124, 133, 170, 196, 233, 261, 284, 293, 494, 505, 512], "permittivity_that_each_adds": [0.2, 0.08, 0.11, 0.56, 1.78, 0.74, 0.85, 1.2, 0.0, 0.04, 0.0, 0.12, 0.16, 0.1, 0.21, 0.23, 0.18], "other_optical_frequencies_cm-1": [46, 183, 244, 392], "highest_polar_longitudinal_frequency_cm-1": 537}, "ground_state": {"method": "r²SCAN", "program": "dft", "energy_above_hull_meV_per_atom": 0, "magnetic_order": "none"}, "notes_on_the_results": {"notes": ["The k-mesh may be coarse for the vibrations. It wasn't refined further, since a small error in their forces would change the static permittivity by under 4%.", "Of the 6.58 that the ions add to the mean permittivity, 1.78 comes from the vibration at 91 cm⁻¹ (kinetic energy 53% Ag, 22% Sr and 21% S), 1.20 from that at 133 cm⁻¹ (55% Sr and 37% S) and 0.85 from that at 124 cm⁻¹ (73% S and 15% Sr). The lowest vibration that adds 0.1 or more is at 55 cm⁻¹ (52% Ag, 26% Sr and 20% S), and adds 0.20. The polar vibrations' mean frequency, weighted by what each adds and taken over inverse squares, is 100 cm⁻¹.", "The lowest optical vibration's kinetic energy is 100% Ag, and the highest one's 61% Si and 39% S."]}, "run_times": {"this_property": ["r²SCAN DFPT Γ-point phonons, permittivity and Born charges with their ground state (8 atoms, 96 k-points, further k-points of its own for the field's response): 96 s on 4 vCPUs (Intel Xeon Platinum 8488C)."]}}